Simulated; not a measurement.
{"formula": "Sc5O5N", "space_group": "C2/m", "property": "orbital make-up of the electronic states", "method": {"name": "r²SCAN, with Löwdin's projections of the states", "program": "our DFT code", "known_error": "In our tests on 61 crystals, our DFT code and VASP agreed within 0.05 eV on a centre and 1 point on a share nine times in ten, but another choice of orbitals often changes a share by 10 to 60% of itself, and typically moves a centre by 0.1 eV, or by 0.3 for an early metal's d and 0.7 for a metal's p."}, "notes": ["Our DFT code projects the states on free atoms' orbitals, made orthogonal by Löwdin's method, and our own script averages over energy, so counts and shares are approximate.", "A shell's centre is the mean energy of the middle 80% of its filled states, over all its element's atoms, and its marks are the means around their 10% and 90% points. Its count includes its share of the bonds, so a formally empty shell has one too.", "What a shell has below the lowest energy that is counted, as in the 2s bands of N, O and F, is left out, so its count can be short.", "Energies are from the Fermi level, and states are counted down to −12 eV. A shell may have gaps between its marks, so its centre is a mean and needn't be a level. Weight in a distant band can pull a mark far out, and the centre too.", "Densities of states are of both spins, and are converged to about 5%, except beside narrow peaks and in dips. Those at the Fermi level are averaged over about 0.1 eV, so beside a steep edge they take in its tail.", "The rest of the states lies in shells that aren't named, such as most elements' outer s, or in no orbital, as between the atoms. Most metals' empty p shells aren't projected on, so their neighbours' counts and shares take in part of that weight.", "The d shell of Sc is wide enough to take in part of the neighbours' states, so its weight in the filled states and at the Fermi level can be too high."], "values": {"filled_shells": {"Sc 3d": {"electrons_per_atom": 1.4, "centre_eV": -4.86, "lower_mark_eV": -7.3, "upper_mark_eV": -0.3}, "O 2p": {"electrons_per_atom": 5.0, "centre_eV": -6.15, "lower_mark_eV": -7.3, "upper_mark_eV": -4.8}, "N 2p": {"electrons_per_atom": 4.2, "centre_eV": -4.91, "lower_mark_eV": -6.4, "upper_mark_eV": -4.2}}, "states_at_the_fermi_level_per_eV_per_atom": 0.25, "mean_states_per_eV_per_atom_in_ranges_from_the_fermi_level": {"−1.5 to 0 eV": 0.12, "−0.3 to 0 eV": 0.23, "0 to 0.3 eV": 0.28, "0 to 1.5 eV": 0.35}, "shares_at_the_fermi_level_percent": {"Sc 3d": 90, "O 2p": 7, "N 2p": 1, "the rest": 2}, "states_at_the_fermi_level_per_eV_per_atom_of_its_element": {"Sc 3d": 0.51, "O 2p": 0.037, "N 2p": 0.042}}, "structure": {"cell": {"a": 9.942, "b": 4.349, "c": 6.236, "beta": 108.57}, "sites": [["Sc", "2a", 0, 0, 0], ["Sc", "4i", 0.3363, 0, 0.6651], ["Sc", "4i", 0.3462, 0, 0.1786], ["O", "2d", 0, 0.5, 0.5], ["O", "4i", 0.1769, 0, 0.8512], ["O", "4i", 0.1779, 0, 0.3269], ["N", "2b", 0, 0.5, 0]], "relaxed_in": "r²SCAN", "starting_structure": "a calculated one from the Alexandria database"}, "ground_state": {"method": "r²SCAN", "program": "our DFT code", "energy_above_hull_meV_per_atom": 47, "magnetic_order": "none"}, "notes_on_the_results": {"notes": ["Within 1.5 eV of the Fermi level the density of states, per eV and atom and averaged over about 0.1 eV, is highest (0.70) at the upper end of that range. Unaveraged, it is under 0.002, as in a gap or a very light band, from about −3.78 to −1.28 eV."]}, "run_times": {"this_property": ["Our DFT code, r²SCAN single point with density of states (11 atoms, 486 k-points, 3,179-point k-mesh for the density of states): 38 s on 16 vCPUs (AMD EPYC)."]}}